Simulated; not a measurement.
{"formula": "Rh2NbSn", "space_group": "I4/mmm", "property": "magnetic ground state among collinear orders", "method": {"name": "r²SCAN", "program": "dft", "known_error": "On metals with no moment on V to Ni or in an f shell in our tests, it told rightly whether a magnet has a net moment or is an antiferromagnet in 4 of 7, gave moments to 7 of 18 that have no magnetic order, and made weak magnets' moments several times too large. Its competing phases and elements may have used any of our builds. Put on one zero, their energies agreed within 0.13 meV per atom in nine of ten, but about one magnetic run in fifty ended in another state."}, "notes": ["The moments are spins alone, and a site's is that within a sphere whose radius is about 0.4 of its atom's shortest bond.", "The values with spin–orbit coupling rest on a further run, with no atom moved and the spins started along c. All the others leave it out."], "caution": "Some of these results are doubtful; see the notes after them.", "structure": {"cell": {"a": 4.111, "c": 7.633}, "sites": [["Rh", "4d", 0, 0.5, 0.25], ["Nb", "2a", 0, 0, 0], ["Sn", "2b", 0, 0, 0.5]], "relaxed_in": "r²SCAN", "starting_structure": "a calculated one, made by putting other elements into a structure from the Materials Project or the Crystallography Open Database and relaxing it with the learned potential PET-OMat"}, "values": {"magnetic_order": "ferromagnetic", "kind_of_order_is_decided_in_this_method": false, "net_moment_μB_per_formula_unit": 0.56, "magnetisation_T": 0.1, "site_moments_μB": {"Rh": 0.16, "Nb": 0.2}, "spin_polarisation_at_fermi_level_percent": -21, "with_spin_orbit": {"sizes_of_spin_moments_μB": {"Rh": 0.16, "Nb": 0.2}, "net_spin_moment_μB_per_formula_unit": 0.57}, "without_it_on_the_same_k_points": {"sizes_of_spin_moments_μB": {"Rh": 0.16, "Nb": 0.2}, "net_spin_moment_μB_per_formula_unit": 0.58}, "list_of_orders": [{"order": "parallel spins", "energy_meV_per_magnetic_atom": 0}, {"order": "spins opposed in half of the Nb–Nb pairs at 4.11 Å (no moment on Rh)", "energy_meV_per_magnetic_atom": 1.4}, {"order": "no moments", "energy_meV_per_magnetic_atom": 2.6}]}, "ground_state": {"method": "r²SCAN", "program": "dft", "energy_above_hull_meV_per_atom": 65}, "notes_on_the_results": {"notes": ["By their coarse meshes of k-points, the list's energies can be several meV off.", "The polarisation is averaged over about 0.1 eV, and is negative since it favours the minority spin.", "The magnetic order is undecided, since the lowest states are too close to rank with confidence. One of them has opposed spins and no net moment, and the values are for another. DFT often gives a metal weak moments that the real one lacks, so this one's may not be real.", "This is the lowest state found from ten collinear starts. The list's distances and energies, per Rh or Nb atom, are from rougher runs with fewer k-points, on the structure relaxed from parallel spins. With the two compared states relaxed and with the full k-points, the best other state lies 1.0 meV per Rh or Nb atom higher."]}}